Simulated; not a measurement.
{"formula": "Mg12ZnGa3", "space_group": "P4/mmm", "property": "orbital make-up of the electronic states", "method": {"name": "r²SCAN, with Löwdin's projections of the states", "program": "our DFT code", "known_error": "In our tests on 61 crystals, our DFT code and VASP agreed within 0.05 eV on a centre and 1 point on a share nine times in ten, but another choice of orbitals often changes a share by 10 to 60% of itself, and typically moves a centre by 0.1 eV, or by 0.3 for an early metal's d and 0.7 for a metal's p."}, "notes": ["Our DFT code projects the states on free atoms' orbitals, made orthogonal by Löwdin's method, and our own script averages over energy, so counts and shares are approximate.", "A shell's centre is the mean energy of the middle 80% of its filled states, over all its element's atoms, and its marks are the means around their 10% and 90% points. Its count includes its share of the bonds, so a formally empty shell has one too.", "In our tests against measurement (in arXiv:1505.05245 and arXiv:2007.11150), r²SCAN put the d states of Zn and Cd 1.6 to 3.2 eV too high.", "Energies are from the Fermi level, and states are counted down to −17 eV. A shell may have gaps between its marks, so its centre is a mean and needn't be a level. Weight in a distant band can pull a mark far out, and the centre too.", "Densities of states are of both spins, and are converged to about 5%, except beside narrow peaks and in dips. Those at the Fermi level are averaged over about 0.1 eV, so beside a steep edge they take in its tail."], "caution": "Some of these results are doubtful; see the notes after them.", "values": {"filled_shells": {"Zn 3d": {"electrons_per_atom": 10.0, "centre_eV": -7.38, "lower_mark_eV": -7.4, "upper_mark_eV": -7.3}, "Ga 4s": {"electrons_per_atom": 1.7, "centre_eV": -6.09, "lower_mark_eV": -8.1, "upper_mark_eV": -2.2}, "Ga 4p": {"electrons_per_atom": 3.6, "centre_eV": -2.46, "lower_mark_eV": -5.2, "upper_mark_eV": -0.5}}, "states_at_the_fermi_level_per_eV_per_atom": 0.34, "mean_states_per_eV_per_atom_in_ranges_from_the_fermi_level": {"−1.5 to 0 eV": 0.36, "−0.3 to 0 eV": 0.37, "0 to 0.3 eV": 0.36, "0 to 1.5 eV": 0.36}, "shares_at_the_fermi_level_percent": {"Ga 4p": 33, "Ga 4s": 3, "the rest": 64}, "states_at_the_fermi_level_per_eV_per_atom_of_its_element": {"Zn 3d": 0.005, "Ga 4s": 0.05, "Ga 4p": 0.6}}, "structure": {"cell": {"a": 4.307, "c": 17.227}, "sites": [["Mg", "1a", 0, 0, 0], ["Mg", "1b", 0, 0, 0.5], ["Mg", "2g", 0, 0, 0.2498], ["Mg", "4i", 0, 0.5, 0.1247], ["Mg", "4i", 0, 0.5, 0.3749], ["Zn", "1c", 0.5, 0.5, 0], ["Ga", "1d", 0.5, 0.5, 0.5], ["Ga", "2h", 0.5, 0.5, 0.2497]], "relaxed_in": "r²SCAN", "starting_structure": "a calculated one from the Alexandria database"}, "ground_state": {"method": "r²SCAN", "program": "our DFT code", "energy_above_hull_meV_per_atom": 46, "magnetic_order": "none"}, "notes_on_the_results": {"notes": ["Within 1.5 eV of the Fermi level the density of states, per eV and atom and averaged over about 0.1 eV, is highest (0.41) at +0.60 eV. Within 1.5 eV of the Fermi level it is lowest (0.25) at the upper end of that range.", "The rest of the states lies in shells that aren't named, such as most elements' outer s, or in no orbital, as between the atoms. At the Fermi level it is so large that the named shells are a poor description. Most metals' empty p shells aren't projected on, so their neighbours' counts and shares take in part of that weight."]}, "run_times": {"this_property": ["Our DFT code, r²SCAN single point with density of states (16 atoms, 192 k-points, 900-point k-mesh for the density of states): 20 s on 16 vCPUs (AMD EPYC)."]}}